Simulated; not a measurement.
{"formula": "In4SbAs3", "space_group": "P-43m", "property": "shifts of the vibrations at Γ with pressure", "method": {"name": "harmonic modes at Γ, from force constants by displacements in r²SCAN+rVV10, in cells with 2% less and more volume, with the shape and atoms relaxed", "program": "The DFT code, with our own scripts for the modes and their slopes", "known_error": "In our only test on a metal, Sb, the slope was nearly twice the measured one, while in 14 insulators without moments, half of 62 measured slopes, all under 10 cm⁻¹ per GPa, were met within 0.4."}, "notes": ["A Grüneisen parameter is −d ln ν/d ln V, and a slope is that times the frequency over the bulk modulus, both at zero pressure and 0 K.", "Under 50 cm⁻¹ neither a Grüneisen parameter nor a slope counts as a value, since a small error in the forces can change them much.", "In our tests, two codes' Grüneisen parameters differed by up to 0.15 for lines above 170 cm⁻¹, and mostly by up to 0.4 for those from 90 to 150, and none under 90 was compared. For a line near 90 cm⁻¹ that pressure softens fast, they were −5.9 and −4.4.", "The k-points can move a metal's low modes far: in our tests a denser mesh raised one by half in one metal, and made a large imaginary one real in another.", "The values leave out spin–orbit coupling."], "caution": "Some of these results are doubtful; see the notes after them.", "values": {"highest_mode_slope_cm-1_per_GPa": 6.2, "highest_mode_gruneisen_parameter": 1.66, "least_gruneisen_parameter_of_modes_from_50_cm-1": 0.97, "modes": [{"frequency_cm-1": 47, "symmetry": "T2", "allowed_in": "Raman and infrared", "gruneisen_parameter": null, "slope_cm-1_per_GPa": null, "kinetic_energy_and_motion": "In 63%, Sb 23%"}, {"frequency_cm-1": 47, "symmetry": "T1", "allowed_in": "neither Raman nor infrared", "gruneisen_parameter": null, "slope_cm-1_per_GPa": null, "kinetic_energy_and_motion": "In 70%, As 30%"}, {"frequency_cm-1": 162, "symmetry": "E", "allowed_in": "Raman", "gruneisen_parameter": 1.1, "slope_cm-1_per_GPa": 3.4, "kinetic_energy_and_motion": "In 100%"}, {"frequency_cm-1": 170, "symmetry": "A1", "allowed_in": "Raman", "gruneisen_parameter": 0.97, "slope_cm-1_per_GPa": 3.0, "kinetic_energy_and_motion": "In 100%; stretches In–Sb"}, {"frequency_cm-1": 178, "symmetry": "T2", "allowed_in": "Raman and infrared", "gruneisen_parameter": 1.31, "slope_cm-1_per_GPa": 4.2, "kinetic_energy_and_motion": "Sb 52%, As 30%, In 18%; stretches In–Sb"}, {"frequency_cm-1": 200, "symmetry": "T2", "allowed_in": "Raman and infrared", "gruneisen_parameter": 1.44, "slope_cm-1_per_GPa": 5.2, "kinetic_energy_and_motion": "As 64%, In 27%; stretches In–As"}, {"frequency_cm-1": 207, "symmetry": "T2", "allowed_in": "Raman and infrared", "gruneisen_parameter": 1.53, "slope_cm-1_per_GPa": 5.7, "kinetic_energy_and_motion": "As 64%, In 36%; stretches In–As"}, {"frequency_cm-1": 207, "symmetry": "T1", "allowed_in": "neither Raman nor infrared", "gruneisen_parameter": 1.66, "slope_cm-1_per_GPa": 6.2, "kinetic_energy_and_motion": "As 70%, In 30%; stretches In–As"}], "bulk_modulus_GPa": 56}, "structure": {"cell": {"a": 6.195}, "sites": [["In", "4e", 0.2582, 0.2582, 0.2582], ["Sb", "1a", 0, 0, 0], ["As", "3c", 0, 0.5, 0.5]], "relaxed_in": "r²SCAN+rVV10", "starting_structure": "an ordered model of a disordered alloy, made by putting other elements into a structure from the Materials Project or the Crystallography Open Database and relaxing it with the learned potential PET-OMat"}, "ground_state": {"method": "r²SCAN+rVV10", "program": "dft", "energy_above_hull_meV_per_atom": 18, "magnetic_order": "none"}, "notes_on_the_results": {"notes": ["If it's really a metal, free electrons largely hide the infrared lines.", "A separate calculation of its harmonic spectrum, by frozen waves, found no imaginary mode at its own wavevectors.", "The remaining notes are on the crystal's structure and ground state.", "The ground state's bands, in r²SCAN+rVV10, touch or overlap only slightly, and that functional can close a real gap."]}, "run_times": {"this_property": ["r²SCAN+rVV10 relaxation in a fixed cell, 3 runs (8 atoms, 500 k-points): from 9 s (1 step) to 13 s (3 steps) on 16 vCPUs (AMD EPYC), summing to 33 s.", "r²SCAN+rVV10 finite-difference Γ-point phonons with their ground state, 3 runs (8 atoms, 500 k-points): 1.9 min each on 16 vCPUs (AMD EPYC), summing to 5.7 min.", "Together these used 1.7 vCPU-hours."]}}